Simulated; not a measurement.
{"material": "amorphous Al₈₀Zr₂₀ oxide", "family": "amorphous high-κ oxides", "design": {"base": "Al", "second": "Zr", "second_percent": 20, "third": null, "third_percent": 0, "fourth": null, "fourth_percent": 0, "nitrogen": 0}, "nominal_atomic_percent": {"Al": 30.77, "O": 61.54, "Zr": 7.69}, "method": "One cell of this glass, which learned potentials quenched from the melt and DFT then relaxed. One cell's values scatter about the glass's. Springs kept the hot anions from pairing. So fast a quench leaves more disorder than a real glass has, and the composition may really crystallise or unmix. VASP then calculated the cells in r²SCAN+rVV10 at one k-point, without spin. A cell counts as relaxed if no force is over 0.15 eV/Å. A learned potential proposes how the ions follow a strain or a field, and directions in which it slides are pinned. That can leave one cell's modulus a fifth too high. The moduli are Voigt's averages, an upper bound. Neighbours are counted within 1.32 times the cation's usual distance to its three nearest anions, and their means are over the cations. The mean bond length averages each kind of bond's median. The formation energy is from the elements' crystals and molecules, whose runs had their own cutoff and k-meshes, with no correction. The electrons' responses are plain r²SCAN's. The spectrum is of independent electrons on a finer mesh, with the empty bands raised by HSE06's shift. Tauc's line is fitted where α is 30,000 to 200,000 per cm, and no gap is given where it ends well below the cells' lowest transitions. The index is at 633 nm, from ε∞ in a finite field, with that spectrum's dispersion.", "check_against_measurements": {"summary": "Against measurements on dense films and bulk glasses of oxides and oxynitrides, this method's mean error, and its root-mean-square error in a change, were: density 1% low and 5% (45 cases); Young's modulus 18% low and 21% (29 cases); index 1% high and 3% (34 cases); dielectric constant κ 3% low and 37% (76 cases); Tauc gap 13% low and 23% (31 cases, and 1 with no value). Over amorphous materials of all sorts, they were 1% high and 2% for 50 bond lengths, and 1% high and 13% for 53 coordination numbers. No formation energy or thermal conductivity was compared.", "properties": {"density": {"bar": "met", "least_change_taken_as_resolved": "12%"}, "Young's modulus": {"bar": "missed, with an error in a change of 21% (23% among films), against a bar of 11% and 64% for predicting no change", "least_change_taken_as_resolved": "26%"}, "refractive index": {"bar": "missed, with an error in a change of 4.1% among films, against a bar of 3.5% and 19% for predicting no change", "least_change_taken_as_resolved": "7%"}, "dielectric constant κ": {"bar": "missed, with an error in a change of 37% (45% among films), against a bar of 15% and 90% for predicting no change", "least_change_taken_as_resolved": "57%"}, "Tauc gap": {"bar": "missed, with an error in a change of 23%, against a bar of 9% and 39% for predicting no change", "least_change_taken_as_resolved": "26%"}, "mean bond length": {"bar": "missed, with an error in a change of 2.7% among films, against a bar of 2% and 22% for predicting no change", "least_change_taken_as_resolved": "4%"}, "mean coordination number": {"bar": "missed, with an error in a change of 13% (15% among films), against a bar of 10% and 69% for predicting no change", "least_change_taken_as_resolved": "17%"}}}, "atoms_in_the_cell": {"Al": 30, "O": 61, "Zr": 8}, "density_g_per_cm3": 3.713, "youngs_modulus_gpa": 120.939, "mean_coordination": 4.816, "mean_bond_length_angstrom": 1.878, "formation_energy_ev_per_atom": -3.305, "bulk_modulus_gpa": 72.886, "shear_modulus_gpa": 49.425, "failures": [], "structure_from_the_learned_potential": {"cubic_cell_side_angstrom": 10.441, "positions_angstrom": {"Al": [[9.603, 2.9, 3.872], [7.515, 7.034, 8.807], [1.852, 0.429, 1.075], [0.254, 10.42, 7.795], [9.616, 1.852, 10.106], [6.646, 4.323, 9.21], [6.95, 2.609, 1.23], [9.882, 5.257, 2.396], [3.979, 6.083, 10.331], [5.446, 5.885, 6.435], [3.068, 4.483, 5.56], [6.439, 8.994, 4.283], [2.598, 8.763, 9.243], [5.062, 8.603, 1.991], [9.733, 4.715, 8.791], [0.423, 5.862, 5.117], [0.985, 8.174, 2.668], [4.697, 0.342, 5.276], [8.231, 8.15, 1.561], [5.253, 2.742, 7.048], [5.16, 8.435, 7.324], [0.469, 2.88, 6.258], [2.468, 2.419, 8.047], [7.017, 5.8, 1.008], [9.173, 0.314, 1.779], [8.17, 9.862, 9.34], [7.996, 3.588, 6.593], [7.295, 1.313, 4.306], [10.195, 7.804, 7.691], [0.986, 6.768, 10.341]], "O": [[0.014, 4.174, 5.083], [8.661, 8.33, 8.511], [4.653, 8.398, 3.726], [6.342, 2.494, 2.881], [6.761, 3.143, 7.916], [2.52, 7.145, 3.086], [3.111, 9.861, 5.724], [8.474, 6.379, 1.901], [7.077, 4.978, 5.974], [5.969, 5.447, 2.344], [5.286, 5.335, 9.469], [7.553, 7.512, 4.641], [8.767, 1.407, 3.102], [6.324, 7.113, 7.551], [1.798, 9.963, 2.569], [3.497, 1.306, 4.201], [3.255, 4.891, 1.034], [5.094, 5.963, 4.658], [5.413, 2.061, 0.467], [2.715, 1.909, 1.598], [9.933, 6.921, 6.19], [0.413, 1.737, 4.837], [4.088, 7.19, 6.651], [9.952, 9.482, 6.556], [8.18, 1.569, 0.602], [8.575, 9.544, 0.561], [0.082, 6.329, 8.834], [1.139, 1.403, 7.417], [10.434, 6.575, 3.541], [9.613, 3.607, 7.392], [7.254, 4.139, 0.416], [7.158, 7.277, 0.057], [8.535, 4.372, 3.361], [0.215, 3.548, 2.483], [2.129, 3.438, 6.624], [4.526, 4.329, 6.652], [6.508, 10.267, 9.065], [10.062, 3.509, 10.013], [5.639, 9.388, 5.962], [4.504, 7.224, 1.114], [7.901, 10.032, 4.76], [0.861, 8.168, 0.878], [9.562, 9.041, 2.739], [1.093, 8.726, 4.544], [3.252, 4.159, 3.838], [8.054, 5.345, 8.724], [9.411, 0.615, 8.833], [0.581, 5.482, 0.981], [4.141, 1.805, 8.094], [4.213, 9.107, 8.62], [2.14, 3.15, 9.54], [0.202, 1.005, 0.864], [6.768, 8.592, 2.438], [1.064, 8.894, 8.366], [8.279, 2.494, 5.276], [2.62, 10.356, 10.038], [2.628, 6.997, 9.617], [5.716, 1.716, 5.76], [2.124, 6.008, 5.538], [5.765, 0.245, 3.753], [4.658, 10.173, 1.287]], "Zr": [[1.598, 3.61, 0.929], [7.14, 5.652, 4.019], [3.941, 5.715, 2.834], [9.325, 8.616, 4.845], [1.755, 0.325, 4.442], [4.603, 1.482, 2.453], [3.097, 7.867, 5.005], [4.792, 0.481, 9.714]]}}, "structure_relaxed_by_dft": {"cubic_cell_side_angstrom": 10.4, "positions_angstrom": {"Al": [[9.513, 2.935, 3.842], [7.485, 7.019, 8.765], [1.814, 0.391, 1.087], [0.253, 10.397, 7.765], [9.569, 1.906, 10.087], [6.552, 4.332, 9.152], [6.865, 2.664, 1.267], [9.901, 5.276, 2.361], [3.983, 6.033, 10.137], [5.284, 5.786, 6.696], [3.128, 4.409, 5.401], [6.426, 8.9, 4.203], [2.598, 8.745, 9.185], [5.133, 8.519, 1.875], [9.689, 4.713, 8.784], [0.439, 5.845, 5.096], [1.035, 8.155, 2.694], [4.667, 0.279, 5.247], [8.355, 8.183, 1.577], [5.257, 2.628, 7.041], [5.137, 8.401, 7.311], [0.45, 2.873, 6.194], [2.454, 2.439, 7.956], [7.102, 5.863, 1.095], [9.101, 0.387, 1.786], [8.14, 9.86, 9.285], [7.959, 3.528, 6.677], [7.227, 1.289, 4.355], [10.162, 7.776, 7.686], [0.996, 6.782, 10.331]], "O": [[10.341, 4.182, 5.06], [8.646, 8.311, 8.509], [4.713, 8.226, 3.6], [6.239, 2.555, 2.921], [6.735, 3.033, 7.97], [2.533, 7.101, 3.048], [3.118, 9.75, 5.715], [8.692, 6.427, 1.609], [6.963, 4.908, 6.159], [6.042, 5.623, 2.457], [5.115, 5.297, 8.98], [7.537, 7.405, 4.587], [8.647, 1.445, 3.111], [6.339, 7.139, 7.483], [1.828, 9.933, 2.613], [3.465, 1.302, 4.258], [3.393, 4.814, 0.925], [4.912, 5.91, 4.804], [5.357, 2.066, 0.5], [2.697, 1.873, 1.58], [9.911, 6.88, 6.194], [0.356, 1.734, 4.784], [3.986, 7.13, 6.803], [9.9, 9.459, 6.529], [8.123, 1.66, 0.624], [8.553, 9.57, 0.55], [0.069, 6.32, 8.848], [1.164, 1.377, 7.306], [10.39, 6.589, 3.54], [9.598, 3.564, 7.408], [7.0, 4.223, 0.443], [6.998, 7.228, 0.008], [8.459, 4.465, 3.278], [0.205, 3.555, 2.476], [2.114, 3.423, 6.5], [4.488, 4.147, 6.578], [6.489, 10.267, 8.991], [9.972, 3.578, 10.069], [5.559, 9.219, 5.849], [4.513, 7.146, 1.002], [7.854, 9.954, 4.754], [0.863, 8.196, 0.899], [9.56, 9.07, 2.754], [1.119, 8.647, 4.564], [3.294, 4.09, 3.661], [8.0, 5.31, 8.694], [9.386, 0.668, 8.804], [0.776, 5.494, 1.053], [4.093, 1.755, 8.057], [4.219, 9.094, 8.607], [2.047, 3.125, 9.461], [0.184, 1.036, 0.89], [6.832, 8.564, 2.374], [1.061, 8.874, 8.326], [8.195, 2.551, 5.262], [2.591, 10.324, 9.996], [2.602, 6.989, 9.557], [5.765, 1.586, 5.774], [2.153, 5.928, 5.444], [5.72, 0.209, 3.716], [4.649, 10.106, 1.274]], "Zr": [[1.645, 3.595, 0.939], [7.028, 5.525, 4.231], [3.974, 5.731, 2.73], [9.305, 8.553, 4.834], [1.723, 0.298, 4.499], [4.544, 1.484, 2.478], [3.206, 7.749, 5.001], [4.767, 0.488, 9.699]]}}, "run_times": ["melt and quench on the learned potential PET-MAD-S 1.6, 3 runs (99 atoms): 5,628 to 5,799 s each on 4 vCPUs (Intel Xeon).", "r²SCAN+rVV10 relaxation in VASP, 6 runs (96 to 99 atoms): 187 to 523 s each on 16 vCPUs (AMD EPYC).", "r²SCAN response to a field in VASP, 4 runs (96 to 99 atoms): 640 to 1,398 s each on 16 vCPUs (AMD EPYC, Intel Xeon).", "r²SCAN+rVV10 force constants in VASP, 4 runs (96 to 99 atoms): 363 to 1,020 s each on 16 vCPUs (AMD EPYC, Intel Xeon).", "r²SCAN+rVV10 elastic constants in VASP, 6 runs (96 to 99 atoms): 525 to 881 s each on 16 vCPUs (AMD EPYC, Intel Xeon).", "HSE06 levels in VASP, 4 runs (96 to 99 atoms): 138 to 170 s each on 16 vCPUs (AMD EPYC).", "r²SCAN optical spectrum in VASP, 4 runs (96 to 99 atoms): 312 to 599 s each on 16 vCPUs (AMD EPYC).", "melt and quench on the learned potential PET-MAD-S 1.6 (with VASP's single points, to correct its pressure), 3 runs (96 atoms): 6,686 to 6,760 s each on 4 vCPUs (AMD EPYC)."]}